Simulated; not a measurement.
{"formula": "(O2)PbF5", "space_group": "P-1", "property": "refractive index and optical absorption", "method": {"name": "r²SCAN+rVV10 by independent particles, moved to HSE06's gap, without excitons, local fields, phonons or spin–orbit coupling", "program": "dft", "known_error": "We have no test on magnets, and in our tests on 54 other crystals with direct gaps over 1.2 eV, it missed the refractive index measured below the gap by 3% on average."}, "notes": ["Local fields, which are strong in an O–O pair, would lower the index most along its bond, and can halve the birefringence.", "The onsets share the error of HSE06's gap. We have no test on such magnets, and in our tests on 44 magnetic insulators of 3d metals HSE06 missed the measured gap by 0.7 eV on average.", "Coordinates of k are in the reciprocal axes of the conventional cell.", "The remaining notes are on the crystal's structure and ground state.", "r²SCAN+rVV10 can choose the wrong magnetic order, or give one to a crystal that really has none."], "caution": "Some of these results are doubtful; see the notes after them.", "values": {"refractive_index_at_long_wavelengths": 1.72, "electronic_permittivity": 2.97, "refractive_index_at_589_nm": 1.82, "refractive_index_at_589_nm_by_polarisation": {"at 44° from a": 1.51, "at 21° from b": 1.78, "at 28° from c": 2.12}, "birefringence_at_long_wavelengths": 0.462, "birefringence_at_589_nm": 0.614, "abbe_number": 8.2, "onset_of_direct_absorption_at_1_per_μm_eV": 2.99, "onset_above_band_gap_eV": 0.06, "onset_of_direct_absorption_at_10_per_μm_eV": 3.43, "direct_absorption_at_589_nm_per_μm": 0, "efficiency_of_an_ideal_solar_cell_0.5_μm_thick_by_direct_absorption_percent": 3.8}, "structure": {"cell": {"a": 4.291, "b": 4.877, "c": 6.599, "alpha": 76.89, "beta": 72.1, "gamma": 67.46}, "sites": [["Pb", "1a", 0, 0, 0], ["O", "2i", 0.4947, 0.4001, 0.4722], ["F", "1d", 0.5, 0, 0], ["F", "2i", 0.0486, 0.2138, 0.6947], ["F", "2i", 0.2475, 0.6076, 0.8651]], "relaxed_in": "r²SCAN+rVV10", "starting_structure": "a calculated one from the Alexandria database"}, "ground_state": {"method": "r²SCAN+rVV10", "program": "dft", "energy_above_hull_meV_per_atom": 6, "magnetic_order": "ferromagnetic", "kind_of_order_is_decided_in_this_method": false}, "notes_on_the_results": {"notes": ["Every transition is moved up by 1.55 eV, which makes the least direct gap 2.92 eV, as in HSE06. That is also its band gap.", "The transition across r²SCAN+rVV10's least direct gap, at the zone-boundary point k = (0, 0.5, 0.5), is forbidden or nearly so: its Kane energy 2|p|²/m is under 0.01 eV. No transition at that point up to 3.0 eV higher has a mean Kane energy of 1 eV.", "Some polarisation reaches 1 per μm at 2.96 eV, but from 3.22 to 3.37 eV none does, and only at 3.59 eV do they all. The first polarisation lies at 29° from c and the last at 36° from a, 87° apart. In between, the strongest absorption falls back to 0.00 per μm, at 3.32 eV.", "Up to 10 eV, the mean ε₂, smoothed by 0.1 eV, has peaks of 3.8 at 3.6 eV, 3.8 at 4.2 eV, 1.2 at 7.1 eV and 2.3 at 8.3 eV.", "Sunlight (AM1.5G) offers 2.3 mA/cm² above the band gap of 2.92 eV, of which a film 500 nm thick on a mirror, with no reflection at its front, absorbs 1.6. With only the radiative loss of a perfect absorber with that gap, a film's efficiency would be 3.8%. That is as uncertain as the absorption near the edge.", "The shift exceeds the gap that it corrects, so the strength of the absorption near the edge is uncertain. Where that absorption is strong, the index is uncertain too, even at long wavelengths. In a magnet one shift for all transitions is crude, and those within an ion's own shell, which colour many such crystals, are missing. Local fields would lower the index and the absorption most for light polarised perpendicular to its chains. If p, d or f levels of Pb form a band edge, spin–orbit coupling mixes them, which can brighten a weak or forbidden transition, though not one that parity forbids, and can shrink the spread between polarisations.", "A weaker band lies below the main absorption, and the onset at 1 per μm may be either's.", "The remaining notes are on the crystal's structure and ground state.", "The magnetic order is undecided, since the lowest states are too close to rank with confidence.", "The gap depends on the order: in r²SCAN+rVV10 and on the same k-points, another state, with opposed spins and no net moment, has a gap that is 0.07 eV wider.", "Where a spin is spread over several atoms, as here, the gap in r²SCAN+rVV10 was typically about half of HSE06's in our tests."]}, "run_times": {"this_property": ["HSE06 single point with band energies (8 atoms, 60 k-points, bands at 6 k-points, spin-polarised): 17 s on 16 vCPUs (AMD EPYC).", "r²SCAN+rVV10 single point with independent-particle optics (8 atoms, 360 k-points, 180-point k-mesh for the optics, 57 bands, k·p interpolation between the k-points, spin-polarised): 22 s on 16 vCPUs (AMD EPYC).", "r²SCAN+rVV10 single point with independent-particle optics (8 atoms, 360 k-points, 1 k-point for the optics, 12 empty bands, spin-polarised): 29 s on 16 vCPUs (AMD EPYC).", "Together these used 18 vCPU-minutes."]}}